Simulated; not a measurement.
{"title": "On bare bixbyite Sc₂O₃(111), one Sc atom takes 1 acac", "sort": "removal by an acid", "process": "A model of a step in thermal atomic layer etching. Materials and reagents are varied systematically, so this pair needn't be a known or workable etch.", "surface": "bare bixbyite Sc₂O₃(111). The reacting atom is one of the top Sc atoms, chosen for its low coordination. It starts with 5 O as neighbours.", "notation": "Each energy is that of its equation's right side less the left, so it's negative where energy is released. What isn't in square brackets is a gas. acac is acetylacetonate.", "series": [{"series": "On oxides, a metal atom takes 1 acac", "what_changes": "the surface", "here": "bare bixbyite Sc₂O₃(111)"}, {"series": "On the (111) face of a bixbyite oxide, a metal atom takes 1 acac", "what_changes": "the compound", "here": "Sc₂O₃"}, {"series": "On bare bixbyite Sc₂O₃(111), one Sc atom takes 1 of an anionic ligand", "what_changes": "the ligand", "here": "acac"}, {"series": "On bare bixbyite Sc₂O₃(111), one Sc atom takes one acac after another", "what_changes": "their number", "here": 1}], "method": {"slab": "The slab was cut from the crystal, at r²SCAN+rVV10's lattice, as a stoichiometric and nonpolar one whose ending the learned potential PET-MAD chose. Both its sides were relaxed in r²SCAN+rVV10 before its lowest atoms were held. For this record DFT relaxed all but the 34 held atoms of the slab's 120 (Sc₄₈O₇₂), in a periodic cell of 13.88 by 13.88 Å at 60° (1.67 nm²) that is 27.5 Å high.", "dft": "Plane-wave PAW DFT in our DFT code, with a cutoff of 570 eV (around which the plane waves fade out), the Γ point alone, Gaussian smearing of 0.02 eV and a dipole correction. Each gas is one molecule in a box, at the same cutoff. Structures were converged on r²SCAN+rVV10's own forces, to 0.03 eV/Å unless a doubt says otherwise, by our optimiser, in which a learned potential only chooses the next point. Each energy is then a single point with a search for lower electronic states, magnetic ones included. The values in HSE06-D3(BJ), rev-vdW-DF2, RPBE and ωB97M-V are such single points on r²SCAN+rVV10's structures, and not those methods' own minima or saddles. RPBE has no dispersion term, so can put a state that dispersion binds, as it does a large adsorbed molecule, far too high.", "search": "Each changed surface was searched with the potential PET-MAD-S 1.6, learned from r²SCAN without spin, with D3(BJ) added, in 528 relaxations from random starts, short hot dynamics, ligands placed anew, hops of anions and hops of protons. Only forms in which every ligand is whole and bonded to the reacting atom, and no other metal atom has moved by over 1.6 Å, were counted. Those counts include a deeper search, from new starts and with more moves of anions, for the surface with 1 acac on its Sc atom and 1 H on its O atoms. Molecules' shapes and spins were searched with the learned potential OrbMol-v2. DFT relaxed the lowest one or few of each, and its own lowest is given. A lower form may exist."}, "known_errors": ["This sort missed our check against whether acetylacetone etches oxide powders continuously, a little or not at all, which tests only an order. Over 9 cases, the energy of an atom's whole removal from one flat face in r²SCAN+rVV10 put 7 of 20 like pairs (35%) in the measured order, where the mark was 75% and chance gives 50%. So these energies alone don't tell which oxides an acid etches. No other acid was tested. Split afterwards, 4 of 6 pairs of one valence were right, but only 3 of the other 14. The likely reason is that these energies lack the entropy of the gas that is used up, and so favour a metal that takes more ligands.", "A search with twice the effort and another seed led DFT to a form of one of the changed surfaces over 0.1 eV lower in 11 of 46 repeated cases (by up to 1.33 eV). Those repeats were made without any deeper search. On halides, slabs with 1.5 to 2.1 times the atoms changed 12 cases' energies by 0.076 eV on average (2.1% of their mean size), and by at most 0.22. VASP, on the same structures and where it found the same total moments, changed 26 cases' energies by 0.035 eV on average (1.3% of their mean size), and by at most 0.18. A finer k-mesh changed 24 cases' energies by 0.007 eV on average (0.2% of their mean size), and by at most 0.08.", "With two or more ligands on the atom, one search alone can miss a far lower form. ", "Molecules and crystals passed our check of the changes between like cases, against measured or tabulated enthalpies, which include the vibrations that these energies lack. r²SCAN+rVV10's mean errors, with their shares of the enthalpies' mean size, were 0.17 eV (5%) for 19 sublimations of halides, 0.10 eV (9%) for 13 gaseous dimers and adducts, 0.31 eV (33%) for 9 gas reactions that each exchange two to four F for Cl (half of it from InF₃ alone) and 0.33 eV (35%) for 4 reactions that form gaseous acetylacetonates. In the first two groups its values mostly lie above the enthalpies. On r²SCAN+rVV10's structures the four shares were 4, 8, 50 and 52% in HSE06-D3(BJ); 11, 10, 39 and 46% in rev-vdW-DF2; 43, 42, 41 and 53% in RPBE; 4, 5, 35 and 24% in ωB97M-V.", "Energies are electronic ones, extrapolated to no smearing, with no zero-point, thermal or entropy terms and no spin–orbit coupling. They hold for this slab and coverage, and the slab's size wasn't varied for this case.", "These are differences between minima. No barrier was calculated, nor any decomposition of the ligands, and each gas is the one written molecule, though some would condense or form larger ones."], "values": [{"quantity": "energy to take up the last ligand from its acid", "definition": "[the starting surface] + Hacac → [the surface with 1 acac on its Sc atom and 1 H on its O atoms]", "eV": {"r²SCAN+rVV10": -2.51, "HSE06-D3(BJ)": -2.51, "rev-vdW-DF2": -2.2, "RPBE": -1.1, "ωB97M-V": -2.72}, "agreement": "The 4 methods with dispersion agree on the sign, and span 0.52 eV, or 21% of r²SCAN+rVV10's value. RPBE, without dispersion, has the same sign as r²SCAN+rVV10."}], "notes": ["In the search for the surface with 1 acac on its Sc atom and 1 H on its O atoms, DFT met a form 0.17 eV lower in which a ligand was no longer bonded to the reacting atom. That form was passed over, so the state may be metastable.", "With 1 acac, 1 of the surface's own O has changed site. That state's energy includes this, on which the methods can differ much."], "states": {"about": "All of these are r²SCAN+rVV10's, unless a key names another method. An atom's number is its place in the cell, and a bonded neighbour is any atom within about 1.3 times the sum of the covalent radii. A slab's gap and edges are those of the whole thin slab at its k-points, surface states and underside included, so they aren't the material's own. The dipole is the whole cell's, and is positive where its positive end is on top. Numbers differ from state to state. Positions are those of the reacting atom, its ligands and their bonded neighbours, or of the atoms around a vacancy, with the vacuum along +z.", "each": [{"state": "the starting surface", "formula": "Sc₄₈O₇₂", "bonded_neighbours_Å": {"Sc23": "O100 2.03, O74 2.04, O104 2.08, O101 2.09, O83 2.23"}, "bonds_that_tie_it_to_the_surface_Å": {"Sc23": [2.03, 2.04, 2.08, 2.09, 2.23]}, "bader_charges_e": {"Sc23": 2.08}, "gap_eV": {"r²SCAN+rVV10": 4.13, "HSE06-D3(BJ)": 5.11}, "band_edges_from_the_vacuum_eV": {"r²SCAN+rVV10": {"highest_filled": -6.4, "lowest_empty": -2.27}, "HSE06-D3(BJ)": {"highest_filled": -7.08, "lowest_empty": -1.97}}, "dipole_e_Å": 0.0, "positions_Å": "Sc23 18.87 11.12 12.78; O74 19.23 11.01 10.78; O83 17.01 12.08 12.01; O100 17.41 9.79 13.26; O101 19.23 13.15 13.15; O104 20.63 10.08 13.15"}, {"state": "the surface with 1 acac on its Sc atom and 1 H on its O atoms", "formula": "Sc₄₈C₅H₈O₇₄", "other_starts_relaxed_by_dft_lie_higher_by_eV": [0.19, 0.25], "bonded_neighbours_Å": {"Sc23": "O101 1.97, O74 2.00, O104 2.06, O83 2.13, O128 2.38", "H121": "O100 0.96"}, "bonds_that_tie_it_to_the_surface_Å": {"Sc23": [1.97, 2.0, 2.06, 2.13]}, "ligands'_bonds_to_metal_atoms_Å": ["acac: O122–Sc22 2.36, O122–Sc27 2.52, O128–Sc20 2.47, O128–Sc22 2.31, O128–Sc23 2.38"], "rise_from_its_starting_place_Å": -0.06, "bader_charges_e": {"Sc23": 2.06, "O122": -1.29, "O128": -1.33, "sum over the ligands": -0.82}, "gap_eV": {"r²SCAN+rVV10": 2.76, "HSE06-D3(BJ)": 3.77}, "band_edges_from_the_vacuum_eV": {"r²SCAN+rVV10": {"highest_filled": -5.64, "lowest_empty": -2.89}, "HSE06-D3(BJ)": {"highest_filled": -6.31, "lowest_empty": -2.54}}, "dipole_e_Å": 0.71, "positions_Å": "Sc20 17.04 7.74 12.48; Sc22 15.49 10.79 12.78; Sc23 18.94 11.22 12.72; Sc27 17.33 13.99 12.60; O74 19.29 10.99 10.76; O83 17.09 11.88 11.91; O100 23.78 15.85 14.04; O101 19.20 13.13 13.14; O104 20.61 10.09 13.18; H121 23.91 15.87 14.99; O122 16.26 12.44 14.28; C123 16.91 12.28 15.36; C124 17.23 13.50 16.15; C125 17.34 11.01 15.83; C126 17.45 9.84 15.09; C127 17.72 8.55 15.75; O128 17.33 9.82 13.78; H129 17.54 13.27 17.17; H130 18.07 14.01 15.65; H131 16.38 14.19 16.15; H132 17.64 10.95 16.86; H133 16.86 7.89 15.54; H134 18.58 8.06 15.28; H135 17.85 8.65 16.82"}, {"state": "Hacac", "formula": "C₅H₈O₂", "bonded_neighbours_Å": {"H1": "O8 1.03"}, "bader_charges_e": {"H1": 0.65, "O8": -1.2}}]}, "run_times": ["r²SCAN+rVV10 relaxation in our DFT code, with the learned potential PET-MAD choosing the steps, 6 runs (120 to 135 atoms): 40 to 244 s each on 16 vCPUs (AMD EPYC, AMD EPYC 9755).", "r²SCAN+rVV10 single point in our DFT code, with a search for lower electronic states, 6 runs (120 to 135 atoms): 96 to 186 s each on 16 vCPUs (AMD EPYC).", "search for low forms with the learned potential PET-MAD and D3(BJ), 4 runs (122 to 135 atoms): 2,216 to 4,179 s each on 16 vCPUs (AMD EPYC).", "search for low forms with the learned potential PET-MAD and D3(BJ) (120 atoms): 2,030 s on 32 vCPUs (Intel Xeon).", "rev-vdW-DF2 single point in our DFT code, with a search for lower electronic states, 2 runs (120 to 135 atoms): 44 to 74 s each on 16 vCPUs (AMD EPYC).", "RPBE single point in our DFT code, with a search for lower electronic states, 2 runs (120 to 135 atoms): 34 to 144 s each on 16 vCPUs (AMD EPYC, Intel Xeon).", "HSE06-D3(BJ) single point in our DFT code, with a search for lower electronic states (120 atoms): 22 s on one H200.", "ωB97M-V single point in our DFT code, with a search for lower electronic states (120 atoms): 44 s on one H200.", "HSE06-D3(BJ) single point in our DFT code, with a search for lower electronic states (135 atoms): 23 s on one H100.", "ωB97M-V single point in our DFT code, with a search for lower electronic states (135 atoms): 56 s on one H100.", "search for a molecule's low forms with the learned potential OrbMol-v2 (15 atoms): 105 s on 8 vCPUs (AMD EPYC).", "r²SCAN+rVV10 relaxation of a molecule in our DFT code, with the learned potential OrbMol-v2 choosing the steps (15 atoms): 28 s on 16 vCPUs (AMD EPYC).", "r²SCAN+rVV10 single point of a molecule in our DFT code, with a search for lower electronic states (15 atoms): 48 s on 8 vCPUs (AMD EPYC).", "rev-vdW-DF2 single point of a molecule in our DFT code, with a search for lower electronic states (15 atoms): 30 s on 8 vCPUs (AMD EPYC).", "RPBE single point of a molecule in our DFT code, with a search for lower electronic states (15 atoms): 18 s on 8 vCPUs (AMD EPYC).", "HSE06-D3(BJ) single point of a molecule in our DFT code, with a search for lower electronic states (15 atoms): 13 s on one H200.", "ωB97M-V single point of a molecule in our DFT code, with a search for lower electronic states (15 atoms): 21 s on one H200."]}